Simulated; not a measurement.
{"series": "Capture at the levels of C_O–La_Zr in Hf₀.₅Zr₀.₅O₂ in hafnia's polar orthorhombic form, with Hf and Zr in alternate (001) planes", "what_changes": "the charge", "about": "These values are gathered from the members' own records, and the series may have further members that aren't given here. A pair of members is compared in the methods that have both. The methods disagree on it if two put it in opposite orders, each by more than any stated margin, and it's otherwise too close to tell if one is within that margin. Signs are counted likewise. A percentage is null where the mean size is within the margin. Agreement between methods doesn't show that they're right.", "quantities": [{"quantity": "the level above the valence band, in eV", "methods_and_checks": ["DFT, in supercells of 120 to 224 sites, with the screened hybrid HSE06, r²SCAN with 1/ε∞ of exact exchange (DD-r²SCAN), the middle-range hybrid HISS and plain r²SCAN. Each has its own band edges and its own curves, along the line between the two charges' minima. A small v is a vacancy. HSE06's levels passed their lab check, missing 55 measured ones, mostly in Si, Ge and GaN, by 0.13 eV on average (10% of the gap), while HISS's and r²SCAN's failed it. HSE06's differences within a host missed by 0.14 eV, nearly their own mean size, its only three in oxides were about 0.4 eV too shallow, and no gate oxide or silicon nitride was checked."], "members": [{"member": "(+1/0)", "note": "Its own record has further notes.", "HSE06": 3.21, "DD-r²SCAN": 3.45, "HISS": 3.75, "r²SCAN": 2.29}, {"member": "(0/-1)", "HSE06": 3.26, "DD-r²SCAN": 3.7, "HISS": 3.93, "r²SCAN": 2.5}, {"member": "(-2/-3)", "note": "-2 is never the stable charge. Its own record has further notes.", "HSE06": 3.75, "DD-r²SCAN": 4.23, "HISS": 4.53, "r²SCAN": 3.01}], "agreement": {"margin": 0.03, "all methods": {"on_each_member's_sign": {"disagree": 0}, "on_each_pair's_order": {"disagree": 0}}, "DD-r²SCAN against HSE06": {"on_each_member's_sign": {"disagree": 0}, "on_each_pair's_order": {"disagree": 0}, "mean_difference": 0.387, "mean_absolute_difference_as_percent_of_the_mean_size": 11.4, "mean_absolute_difference_in_changes_between_members_as_percent_of_their_mean_size": 44.4}, "HISS against HSE06": {"on_each_member's_sign": {"disagree": 0}, "on_each_pair's_order": {"disagree": 0}, "mean_difference": 0.663, "mean_absolute_difference_as_percent_of_the_mean_size": 19.5, "mean_absolute_difference_in_changes_between_members_as_percent_of_their_mean_size": 44.4}, "r²SCAN against HSE06": {"on_each_member's_sign": {"disagree": 0}, "on_each_pair's_order": {"disagree": 0}, "mean_difference": -0.807, "mean_absolute_difference_as_percent_of_the_mean_size": 23.7, "mean_absolute_difference_in_changes_between_members_as_percent_of_their_mean_size": 33.3}}}, {"quantity": "the mean of the two charges' relaxation energies, in eV", "methods_and_checks": ["DFT, in supercells of 120 to 224 sites, with the screened hybrid HSE06, r²SCAN with 1/ε∞ of exact exchange (DD-r²SCAN), the middle-range hybrid HISS and plain r²SCAN. Each has its own band edges and its own curves, along the line between the two charges' minima. A small v is a vacancy. These missed their lab check: 20 in HSE06, mostly in GaN, were too large by 0.17 eV on average (53% of their mean), as an offset and not a factor, though changes within a host were good to 28%."], "members": [{"member": "(+1/0)", "note": "Its own record has further notes. HSE06's, DD-r²SCAN's, HISS's and r²SCAN's rest on an extended curve.", "DD-r²SCAN": 2.3, "HISS": 2.43, "r²SCAN": 2.01}, {"member": "(0/-1)", "HSE06": 1.12, "HISS": 1.21, "r²SCAN": 1.04}, {"member": "(-2/-3)", "note": "-2 is never the stable charge. Its own record has further notes.", "HSE06": 0.94, "DD-r²SCAN": 0.97, "HISS": 1.01, "r²SCAN": 0.88}]}, {"quantity": "the classical barrier to capturing an electron, in eV, where the level is in the gap and the curves give one under 2.5", "methods_and_checks": ["DFT, in supercells of 120 to 224 sites, with the screened hybrid HSE06, r²SCAN with 1/ε∞ of exact exchange (DD-r²SCAN), the middle-range hybrid HISS and plain r²SCAN. Each has its own band edges and its own curves, along the line between the two charges' minima. A small v is a vacancy. These missed their lab check: half of 16 in HSE06 were 0.12 to 2.3 eV where the measured activation energy is under 0.09, so a high one doesn't show that the real capture is slow."], "members": [{"member": "(+1/0)", "note": "Its own record has further notes. HSE06's, DD-r²SCAN's, HISS's and r²SCAN's rest on an extended curve.", "HSE06": 0.03, "DD-r²SCAN": 0.0, "HISS": 0.03, "r²SCAN": 0.04}, {"member": "(0/-1)"}, {"member": "(-2/-3)", "note": "-2 is never the stable charge. Its own record has further notes."}]}, {"quantity": "the classical barrier to capturing a hole, in eV, where the level is in the gap and the curves give one under 2.5", "methods_and_checks": ["DFT, in supercells of 120 to 224 sites, with the screened hybrid HSE06, r²SCAN with 1/ε∞ of exact exchange (DD-r²SCAN), the middle-range hybrid HISS and plain r²SCAN. Each has its own band edges and its own curves, along the line between the two charges' minima. A small v is a vacancy. These missed their lab check: half of 16 in HSE06 were 0.12 to 2.3 eV where the measured activation energy is under 0.09, so a high one doesn't show that the real capture is slow."], "members": [{"member": "(+1/0)", "note": "Its own record has further notes. HSE06's is not found, as the level stops moving."}, {"member": "(0/-1)"}, {"member": "(-2/-3)", "note": "-2 is never the stable charge. Its own record has further notes. r²SCAN's rests on an extended curve."}]}]}